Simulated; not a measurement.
{"formula": "Ba2TiVO6", "space_group": "I4/mmm", "property": "surface energy and band edges", "of": {"face": "(1 1 4)", "terminations": ["half a plane of Ba2O2, with O at 0.78 Å beneath it as cut", "half a plane of Ba2O2, with O at 0.78 Å beneath it as cut"]}, "method": {"name": "r²SCAN+U (U = 1.4 eV on Ti and 1 eV on V) on a slab", "program": "dft"}, "notes": ["The cut leaves half of one plane on each side, and a face that ends in a whole plane can have very different values.", "The cut breaks 27.9 Ba–O (2.81 to 2.84 Å), 5.6 V–O (1.86 to 2.04 Å) and 2.8 Ti–O (2.07 Å) bonds per nm², for the two new faces together.", "The slab's two sides end in the same planes, but their atoms may lie differently, so its energy and stress are their means, and any pair of numbers has one for each.", "In the slab's middle, the orbitals that have a U started from the crystal's own filling. Near its faces they went on from a thinner slab's, which had started from that too. The free atoms were slightly shaken. The outer ions' other fillings weren't searched, and one may lie lower.", "The slab is bare and stoichiometric. A learned potential (PET-OMat) chose its cut and starting positions, from which r²SCAN+U relaxed it, with its middle held.", "The remaining notes are on the crystal's structure and ground state.", "r²SCAN+U can choose the wrong magnetic order, or give one to a crystal that really has none.", "A U can give moments to a compound with one d electron that really has none, as it does the metal SrVO₃, and VO₂, whose ions really pair."], "caution": "Some of these results are doubtful; see the notes after them.", "values": {"mean_surface_energy_J_per_m2": null, "ionisation_energy_eV": null, "electron_affinity_eV": null}, "structure": {"cell": {"a": 5.67, "c": 7.851}, "sites": [["Ba", "4d", 0, 0.5, 0.25], ["Ti", "2a", 0, 0, 0], ["V", "2b", 0, 0, 0.5], ["O", "4e", 0, 0, 0.263], ["O", "8h", 0.2454, 0.2454, 0]], "relaxed_in": "r²SCAN+U (U = 1.4 eV on Ti and 1 eV on V)", "starting_structure": "a calculated one from the Alexandria database", "slab": {"atoms": 100, "thickness_A": 17.6, "surface_cell": {"a": 8.02, "b": 9.79, "gamma": 114.2}}}, "ground_state": {"method": "r²SCAN+U", "program": "dft", "energy_above_hull_meV_per_atom": 46, "magnetic_order": "antiferromagnetic"}, "notes_on_the_results": {"notes": ["The slab, or the cell that it's set against, may not have kept the crystal's state of spins and orbitals. So its figures are unreliable, and none is given as a value.", "The remaining notes are on the crystal's structure and ground state.", "The lowest calculated mixture of competing phases rests on the fitted energy of V, with which that metal's compounds are usually off by 0.1 eV for each of its atoms, and seldom by over 0.3. Alloys and other metal-rich compounds of V are left out in r²SCAN+U, and one of them might lower the mixture."], "on_the_method": {"known_error": "None applies, since it gives no value."}}, "run_times": {"this_property": ["The learned potential PET-OMat, first guess at the structure, which DFT may not use (20 atoms): 9 s on 4 vCPUs (AMD EPYC).", "The learned potential PET-OMat, screening and relaxations of candidate slabs, 4 runs: from 32 s (at most 96 atoms, 1 face) to 6.5 min (at most 200 atoms, 5 faces) on 16 vCPUs, summing to 11 min.", "r²SCAN+U relaxation in a fixed cell, 11 runs (spin-polarised): from 1.8 min (20 atoms, 5×5×5 k-mesh, 7 steps) to 23 min (100 atoms, 9 k-points, cell with vacuum, 14 steps) on 16 vCPUs, summing to 82 min.", "r²SCAN+U single point, 13 runs (spin-polarised): from 8 s (20 atoms, 5×5×5 k-mesh) to 8.2 min (60 atoms, 60 k-points, cell with vacuum) on 16 vCPUs (Intel Xeon), summing to 39 min.", "r²SCAN+U single point with band energies, 3 runs (spin-polarised, cell with vacuum): from 3.5 min (60 atoms, 25 k-points, bands at 38 k-points) to 11 min (100 atoms, 12 k-points, bands at 17 k-points) on 16 vCPUs (Intel Xeon), summing to 23 min.", "r²SCAN+U single point with band energies, 2 runs (20 atoms, bands at 1 k-point, spin-polarised): 27 s (32 k-points) and 40 s (72 k-points) on 4 vCPUs (Intel Xeon).", "HSE06 single point with band energies (20 atoms, 32 k-points, bands at 2 k-points, spin-polarised): 46 s on 16 vCPUs (AMD EPYC).", "HSE06 single point (40 atoms, 9 k-points, spin-polarised, cell with vacuum): 55 min on 16 vCPUs (Intel Xeon).", "Together these used 56 vCPU-hours.", "These runs were for 4 cuts of its faces together."]}}